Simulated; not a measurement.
{"formula": "CaYAu6", "space_group": "C2/m", "property": "Bader charges", "method": {"name": "r²SCAN, with Bader's analysis of the density", "program": "our DFT code", "known_error": "In our tests on over 100 crystals, our DFT code's and VASP's mean charges of an element differed by 0.01 e in the median, and by about 0.3 e at most, in perchlorates, where our DFT code's match a calculation with all the electrons."}, "notes": ["Sites are numbered by element in the order of the structure's list, and are given only where an element's atoms differ by 0.05 e or more.", "A Bader charge is not an oxidation state: in a salt it's usually smaller, and in an alloy it also counts how the atoms share the space.", "Our own script averages the atoms' charges, and gives any maximum of the density on a bond between two like atoms of a non-metal or metalloid to those atoms.", "Electrons between the atoms, as in an electride, count as an atom's unless the density has a maximum there.", "The values leave out spin–orbit coupling."], "structure": {"cell": {"a": 9.214, "b": 4.439, "c": 8.866, "beta": 118.73}, "sites": [["Ca", "2a", 0, 0, 0], ["Y", "2c", 0, 0, 0.5], ["Au", "4i", 0.2484, 0, 0.8733], ["Au", "4i", 0.2515, 0, 0.3763], ["Au", "4i", 0.4984, 0, 0.2503]], "relaxed_in": "r²SCAN", "starting_structure": "a calculated one from the Alexandria database"}, "values": {"mean_charges_e": {"Ca": 1.43, "Y": 1.86, "Au": -0.55}, "charges_of_unlike_sites_e": {"Au1": -0.56, "Au2": -0.62, "Au3": -0.46}, "mean_basin_volumes_Å3": {"Ca": 12.0, "Y": 13.8, "Au": 22.2}}, "ground_state": {"method": "r²SCAN", "program": "our DFT code", "energy_above_hull_meV_per_atom": 54, "magnetic_order": "none"}, "run_times": {"this_property": ["Our DFT code, r²SCAN single point with Bader charges (8 atoms, 648 k-points): 13 s on 16 vCPUs (AMD EPYC)."]}}